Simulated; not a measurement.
{"series": "Ge on Sb's site in different crystals, at a charge of −1, as a scatterer of heat", "what_changes": "the host, in order of its own conductivity", "about": "These values are gathered from the members' own records, and the series may have further members that aren't given here. A pair of members is compared in the methods that have both. The methods disagree on it if two put it in opposite orders, each by more than any stated margin, and it's otherwise too close to tell if one is within that margin. Signs are counted likewise. A percentage is null where the mean size is within the margin. Agreement between methods doesn't show that they're right.", "quantities": [{"quantity": "the thermal resistivity that 1e20 defects per cm³ add at 300 K, in m K/kW", "methods_and_checks": ["Each value is from VASP's force constants in that method, our T-matrix for one defect, and phono3py's Boltzmann equation, with our own sum over the three lowest branches. HSE06 and PBEsol take part of their force constants from r²SCAN, so the three aren't independent. Scattering by free carriers is left out, and for dopants that give them the measured added resistivity is typically four times r²SCAN's. For other impurities r²SCAN's is typically off by a factor of 1.6, either way. Both missed our pass mark of 1.5. Defects nearly always lower the conductivity, so the tally of signs says little here."]}, {"quantity": "the fall in the conductivity, as a mean over directions, at 300 K with 1e20 defects per cm³, in per cent", "methods_and_checks": ["Each value is from VASP's force constants in that method, our T-matrix for one defect, and phono3py's Boltzmann equation, with our own sum over the three lowest branches. HSE06 and PBEsol take part of their force constants from r²SCAN, so the three aren't independent. Scattering by free carriers is left out, and for dopants that give them the measured added resistivity is typically four times r²SCAN's. For other impurities r²SCAN's is typically off by a factor of 1.6, either way. Both missed our pass mark of 1.5. Defects nearly always lower the conductivity, so the tally of signs says little here."]}, {"quantity": "the guest's mean stiffness against being moved alone, as a change in per cent from that of the atom that it replaces", "methods_and_checks": ["Each value is from VASP's force constants in that method, our T-matrix for one defect, and phono3py's Boltzmann equation, with our own sum over the three lowest branches. HSE06 and PBEsol take part of their force constants from r²SCAN, so the three aren't independent. Scattering by free carriers is left out, and for dopants that give them the measured added resistivity is typically four times r²SCAN's. For other impurities r²SCAN's is typically off by a factor of 1.6, either way. Both missed our pass mark of 1.5."]}]}